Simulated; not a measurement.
{"film": "amorphous In–Ga–Zn oxide (In:Ga:Zn = 4:1:1)", "defect": "one added H", "series": "Added H atoms in amorphous In–Ga–Zn oxide (In:Ga:Zn = 4:1:1), from site to site", "method": "Plane-wave PAW DFT in our DFT code, at the one k-point (¼, ¼, ¼) and at the film's own fixed lattice. r²SCAN found the structures, with the middle of a smooth cutoff at 330 eV in the searches and then at 540 eV. HSE06, DD-PBE0 and HISS are single points at those structures, at 510 eV. DD-PBE0 has 1/ε∞ = 0.257 of exact exchange, by the film's calculated ε∞, and HISS is a double range-separated hybrid. An even number of electrons was relaxed without spin, and then tested for a lower magnetic state in r²SCAN, but in the hybrids only at saddles with a narrow gap. \"HSE06, relaxed\" is no single point, but has each structure converged again in HSE06. At each charge DFT relaxed starting structures about the site, and for a full shell that stayed there a learned potential proposed more. The lowest form at the site was taken, which needn't be the lowest in the cell. Where hops were searched, it then settled, step by step, into any lower minimum that it reaches with its electrons kept, either over less than 0.2 eV or, if that minimum is no hop away, by a way no higher than its lowest hop. Values are for the settled form unless they say otherwise. H was searched throughout one sphere, of radius 3.5 Å about an O, so its forms lie at different places. At +1 it's a hydroxyl. At −1 it was searched as H⁻ on metal, and separately as a hydroxyl beside two electrons that metals trap within 4.2 Å of the H, and a level takes the lower of those in each method unless it says otherwise. That second search mostly began by drawing two metals together as the O between them made way. It had no learned potential, hops or settling, so how fast its form arises is unknown, and charge 0 wasn't started from it. A hop moves an O or H by over 1.5 Å to another site, or changes what an H is bonded to. It keeps any trapped electrons at every minimum and saddle on its way, and in r²SCAN has a barrier back of at least 0.15 eV. Its barrier is r²SCAN's highest saddle over the start, with no zero-point energy or correction for images. Where it has several, those within 0.1 eV of that one were tested too, and some lower ones, as where its prefactor is large. Its rate adds the waiting time over any of them that lengthens the wait by a quarter or more in some method. An untested one may still be the slowest. A rate is along that one way, and counts no time in any minimum but the start. A hop's end may fall further. A single hop may be undone, so these aren't the activation energies of diffusion. Climbing-image nudged elastic bands (NEBs) ran towards the likeliest neighbouring minima. A saddle was sought at each hump, and any that converged was relaxed down both sides, until saddles, or NEBs with no hump, joined the two ends, or a few rounds had run. The lowest hops found are given, with each sort of end in turn. Rates are from harmonic transition-state theory with quantum modes and no thermal expansion, times Skodje and Truhlar's tunnelling factor for a parabolic barrier. A prefactor is one saddle's rate divided by exp(−barrier/kT), so it includes the zero-point energy, which the barrier leaves out. Every method's rate has r²SCAN's prefactor, in which any other mode within 15 cm⁻¹ of zero counts as 15. The modes are the whole cell's, at the lower cutoff. Structures and charges are r²SCAN's. In, Ga and Zn count as bonded to O within 2.65, 2.35 and 2.5 Å, and to H within 2.45, 2.2 and 2.25. A bond to O is broken or made if it passes that by 0.15 Å on both sides. Coordinates are in Å from the O, the vacant site, the H or the middle of two H.", "film's_making": "The film is modelled by 7 cubic, periodic and stoichiometric cells of 174 atoms, with no surface and no hydrogen of their own. A learned potential cooled each from a melt, at 10 K/ps from 1,900 to 700 K, at no pressure. 1 more of this film's cells was dropped for beginning to crystallise. r²SCAN relaxed the cells to zero pressure, though a cube keeps a shear stress of about 1 GPa, and aged them: it put a vacancy (neutral, and +2) or a proton at each O, or a hydride beside each metal atom, relaxed, undid that and relaxed again, and kept any form that was over 0.04 eV lower with no O–O or metal–metal bond. A wider search can still find lower ones. A sputtered or ALD film isn't made so, and its structure may differ.", "known_errors": "At 34 sites r²SCAN's search was repeated with twice the effort and another seed. Of their 50 lowest barriers, 37 stayed within 0.05 eV. The rest moved by a median of 24%, and three several-fold, mostly as the defect began in another form. At the full cutoff and with opposite finite differences, 12 hops' r²SCAN prefactors moved by 0.08 of a decade (root mean square; 20%), but the harmonic approximation itself wasn't tested. Converged again in cells eight times as large, in r²SCAN at the lower cutoff, 61 barriers moved by 0.10 eV (root mean square; 12% of their mean), and most where the defect rearranges the film widely. Nine more had saddles whose filled level lay over r²SCAN's conduction edge or within 0.3 eV of it, and at least four of those ionised. Even with their electrons kept at the defect, the nine fell by 25% on average (17% in HSE06 at those structures), and two by over 75%. At the same structures, 31 r²SCAN barriers differed in VASP by 0.05 eV (root mean square; 6%). Against the RPA at the same structures, 36 barriers of defects with H were on average 12% lower in r²SCAN, and 7 to 8% in HSE06 and DD-PBE0, while HISS's scattered by 12%. For 24 of bare vacancies, the root mean square difference was 5% in HSE06 and DD-PBE0, 10% in r²SCAN and 14% in HISS. ", "lab_check": "We found no measurement of single hops in a film, or of H⁻'s, so only H⁺'s long-range diffusion was tested. For H⁺ in crystalline In₂O₃, HSE06's diffusivity at 450 °C was 6 times the measured one, within our bar of 30 times, but its activation energy was 44% (0.21 eV) too high, which misses our bar of 25%. In amorphous InGaZnO₄, HSE06's diffusivity (a geometric mean of eight cells) was off from four measured ones by a factor of 12 (from the logarithms' root mean square), within the bar of 30, being about 12 times too low at 100 °C and 19 times too high at 400. Its activation energy was 54% (0.44 eV) over the slope through those four, which misses the bar of 25%, and the other methods' were 46 to 68% over. The search was widened after the first comparison, in which HSE06 had a factor of 14 and 61%. The four are from one study, by way of a later paper's figure, of films rich in H whose ratio we took to be 1:1:1, and don't lie on one line: deuterium's slope up to 200 °C is 0.89 eV, and H's from 300 °C is 1.29. In crystalline ZnO, where we set no bar as measured slopes disagree, HSE06's diffusivity at 300 °C was about 85 times two measured ones, which traps may lower. Models of films' anneals and transistors' drift that were built on like calculations have missed their tests against measurements.", "cell": {"atoms": "In48 Ga12 Zn12 O102", "side_Å": 13.17, "film's_density_g/cm³": 6.37}, "site": "cell 6, site 173, an O that was chosen at random, apart from its cell's others", "charges": [{"charge": "+1", "start": {"hydrogen_is": "a hydroxyl", "hydrogen": [{"nearest_O_Å": 0.986, "next_O_Å": 1.74, "between_those_O_Å": 2.71, "nearest_O's_metals": "Ga at 2.12 Å (5 O), In at 2.19 Å (6 O), In at 2.29 Å (6 O)", "Bader_charge_e": 0.63}]}, "search": "17 relaxations at neighbouring places, 28 NEBs and 25 saddles", "hops": [{"hop": "the proton moves to another O", "saddles_on_the_way": 4, "at_the_highest": "a rearrangement on the way", "H_moves_Å": [0.67], "film's_change": {"furthest_move": "O by 1.04 Å", "move_over_0.5_Å": "10 O, 2 In, 1 Zn and 1 Ga", "bonds_broken": "4 In–O, 1 Ga–O and 1 Zn–O", "bonds_made": "6 In–O, 3 Ga–O and 1 Zn–O"}, "saddle": {"its_unstable_mode_moves_most": "O", "hydrogen": [{"nearest_O_Å": 0.995, "next_O_Å": 1.82, "between_those_O_Å": 2.79, "nearest_O's_metals": "In at 2.12 Å (5 O), In at 2.17 Å (5 O), Ga at 2.31 Å (5 O)", "Bader_charge_e": 0.63}], "moving_O's_metals": "In at 2.00 Å (5 O), In at 2.16 Å (6 O), In at 2.33 Å (6 O)", "atoms_within_3.5_Å_of_the_moving_O_xyz": "O 0.00 0.00 0.00; In 1.77 0.84 0.41; In -0.21 -1.83 -1.13; In -0.86 0.73 2.04; Ga -0.20 1.27 -2.13; O -1.01 -0.39 -2.51; O 0.34 2.45 1.28; O 1.35 2.18 -1.27; O -2.58 1.08 0.89; O -2.01 -2.18 -0.14; O 1.58 -2.53 -0.30; Zn -3.08 -0.59 0.11; O 1.06 0.16 2.97; O -1.19 2.72 -1.48; O 3.22 0.15 -1.30", "imaginary_wavenumber_cm⁻¹": 118}, "end": {"hydrogen_is": "a hydroxyl", "hydrogen": [{"nearest_O_Å": 0.986, "next_O_Å": 1.95, "between_those_O_Å": 2.9, "nearest_O's_metals": "In at 2.12 Å (5 O), In at 2.16 Å (5 O)", "Bader_charge_e": 0.62}]}, "end_over_the_start_eV": {"r²SCAN": 0.72, "HSE06": 0.79, "DD-PBE0": 0.8, "HISS": 0.94, "HSE06, relaxed": 0.77}, "barrier_eV": {"r²SCAN": 0.92, "HSE06": 1.05, "DD-PBE0": 1.06, "HISS": 1.28, "HSE06, relaxed": 1.03}, "barrier's_range_across_methods": {"eV": 0.35, "percent_of_their_mean": 33}, "repeats": [{"method": "Exact exchange with RPA correlation in our DFT code, on r²SCAN's orbitals, with a screening cutoff of 200 eV and at the same k-point and structures. The program warns of so coarse a mesh, but in one InGaZnO₄ cell a 2×2×2 one moved a level and two barriers by under 0.01 eV (about 1% of a barrier).", "barrier_eV": 1.02}], "zero-point_change_eV": -0.06, "rates": {"100 °C": {"prefactor_THz": 170.0, "log10_of_the_rate_per_second": {"r²SCAN": 1.7, "HSE06": 0.1, "DD-PBE0": -0.1, "HISS": -3.0, "HSE06, relaxed": 0.3}, "range_in_decades": 4.8, "H's_rate_over_D's": 1.0}, "250 °C": {"prefactor_THz": 140.0, "log10_of_the_rate_per_second": {"r²SCAN": 5.2, "HSE06": 4.0, "DD-PBE0": 3.9, "HISS": 1.8, "HSE06, relaxed": 4.2}, "range_in_decades": 3.4, "H's_rate_over_D's": 1.0}, "400 °C": {"prefactor_THz": 130.0, "log10_of_the_rate_per_second": {"r²SCAN": 7.2, "HSE06": 6.2, "DD-PBE0": 6.2, "HISS": 4.5, "HSE06, relaxed": 6.4}, "range_in_decades": 2.6, "H's_rate_over_D's": 1.0}}}, {"hop": "the proton moves to another O", "saddles_on_the_way": 3, "H_moves_Å": [1.67], "film's_change": {"furthest_move": "O by 0.89 Å", "move_over_0.5_Å": "4 O, 2 In and 1 Zn", "bonds_broken": "3 In–O and 1 Zn–O", "bonds_made": "4 In–O and 1 Zn–O"}, "saddle": {"its_unstable_mode_moves_most": "H", "hydrogen": [{"nearest_O_Å": 1.218, "next_O_Å": 1.25, "between_those_O_Å": 2.45, "nearest_O's_metals": "Ga at 1.94 Å (5 O), In at 2.16 Å (6 O), In at 2.46 Å (6 O)", "Bader_charge_e": 0.6}], "atoms_within_3.5_Å_of_the_moving_H_xyz": "H 0.00 0.00 0.00; O 0.37 -0.93 0.69; O -0.09 0.96 -0.79; Ga 1.52 0.39 1.53; In -1.61 0.01 -1.85; In 1.53 -1.68 -0.98; O -2.46 -0.49 -0.04; O 2.54 0.20 -0.23; O 0.40 1.87 1.91; Zn -0.12 2.72 0.17; O -0.17 -1.62 -2.27; In 1.86 1.48 -1.88", "imaginary_wavenumber_cm⁻¹": 1020}, "end": {"hydrogen_is": "a hydroxyl", "hydrogen": [{"nearest_O_Å": 0.98, "next_O_Å": 1.98, "between_those_O_Å": 2.9, "nearest_O's_metals": "Zn at 2.07 Å (4 O), In at 2.14 Å (6 O), In at 2.37 Å (6 O)", "Bader_charge_e": 0.59}]}, "end_over_the_start_eV": {"r²SCAN": 0.79, "HSE06": 0.87, "DD-PBE0": 0.87, "HISS": 1.02, "HSE06, relaxed": 0.86}, "barrier_eV": {"r²SCAN": 1.12, "HSE06": 1.17, "DD-PBE0": 1.18, "HISS": 1.33, "HSE06, relaxed": 1.16}, "barrier's_range_across_methods": {"eV": 0.2, "percent_of_their_mean": 17}, "zero-point_change_eV": -0.14, "rates": {"100 °C": {"prefactor_THz": 9100.0, "log10_of_the_rate_per_second": {"r²SCAN": 0.8, "HSE06": 0.1, "DD-PBE0": 0.0, "HISS": -1.9, "HSE06, relaxed": 0.3}, "range_in_decades": 2.7, "H's_rate_over_D's": 4.7}, "250 °C": {"prefactor_THz": 2400.0, "log10_of_the_rate_per_second": {"r²SCAN": 4.6, "HSE06": 4.1, "DD-PBE0": 4.0, "HISS": 2.6, "HSE06, relaxed": 4.2}, "range_in_decades": 2.0, "H's_rate_over_D's": 2.9}, "400 °C": {"prefactor_THz": 1300.0, "log10_of_the_rate_per_second": {"r²SCAN": 6.7, "HSE06": 6.3, "DD-PBE0": 6.2, "HISS": 5.2, "HSE06, relaxed": 6.4}, "range_in_decades": 1.5, "H's_rate_over_D's": 2.3}}, "notes": ["Its prefactor is unusually large, as the modes are much softer at the saddle. The harmonic rate may be too high, or another of its saddles may limit it."]}, {"hop": "the proton moves to another O", "saddles_on_the_way": 5, "H_moves_Å": [3.02], "film's_change": {"furthest_move": "O by 1.01 Å", "move_over_0.5_Å": "9 O, 2 In, 1 Zn and 1 Ga", "bonds_broken": "4 In–O, 1 Ga–O and 1 Zn–O", "bonds_made": "6 In–O, 2 Ga–O and 1 Zn–O"}, "saddle": {"its_unstable_mode_moves_most": "H", "hydrogen": [{"nearest_O_Å": 1.235, "next_O_Å": 1.24, "between_those_O_Å": 2.46, "nearest_O's_metals": "Zn at 1.97 Å (4 O), Zn at 2.01 Å (4 O), In at 2.23 Å (6 O)", "Bader_charge_e": 0.61}], "atoms_within_3.5_Å_of_the_moving_H_xyz": "H 0.00 0.00 0.00; O -0.67 0.36 0.98; O 0.53 -0.46 -1.02; Zn -1.70 -1.28 0.60; Ga 1.17 1.03 -1.83; Zn -1.09 2.27 0.53; O 1.92 -1.13 1.37; O 0.30 2.44 -0.92; In 1.36 -2.31 -0.37; In 0.74 0.05 2.69; O -0.50 -2.78 0.43; O 1.82 1.78 1.91; O 2.77 1.65 -0.79; In 3.20 0.36 0.85", "imaginary_wavenumber_cm⁻¹": 914}, "end": {"hydrogen_is": "a hydroxyl", "hydrogen": [{"nearest_O_Å": 0.977, "next_O_Å": 2.02, "between_those_O_Å": 2.71, "nearest_O's_metals": "Zn at 2.01 Å (4 O), Zn at 2.13 Å (4 O), In at 2.37 Å (6 O)", "Bader_charge_e": 0.58}]}, "end_over_the_start_eV": {"r²SCAN": 0.43, "HSE06": 0.38, "DD-PBE0": 0.38, "HISS": 0.37, "HSE06, relaxed": 0.36}, "barrier_eV": {"r²SCAN": 1.2, "HSE06": 1.15, "DD-PBE0": 1.15, "HISS": 1.19, "HSE06, relaxed": 1.12}, "barrier's_range_across_methods": {"eV": 0.08, "percent_of_their_mean": 7}, "zero-point_change_eV": -0.11, "other_saddles_that_slow_it": [{"over_r²SCAN's_highest_eV": {"r²SCAN": -0.14, "HSE06": -0.1, "DD-PBE0": -0.1, "HISS": -0.11}, "imaginary_wavenumber_cm⁻¹": 177, "zero-point_change_eV": -0.02, "prefactor_THz": {"100 °C": 230.0, "250 °C": 250.0, "400 °C": 260.0}}], "rates": {"100 °C": {"prefactor_THz": 3300.0, "log10_of_the_rate_per_second": {"r²SCAN": -0.8, "HSE06": -0.2, "DD-PBE0": -0.3, "HISS": -0.8, "HSE06, relaxed": 0.1}, "range_in_decades": 0.9, "H's_rate_over_D's": 3.2}, "250 °C": {"prefactor_THz": 1300.0, "log10_of_the_rate_per_second": {"r²SCAN": 3.5, "HSE06": 3.9, "DD-PBE0": 3.8, "HISS": 3.4, "HSE06, relaxed": 4.1}, "range_in_decades": 0.7, "H's_rate_over_D's": 2.3}, "400 °C": {"prefactor_THz": 760.0, "log10_of_the_rate_per_second": {"r²SCAN": 5.8, "HSE06": 6.1, "DD-PBE0": 6.1, "HISS": 5.8, "HSE06, relaxed": 6.3}, "range_in_decades": 0.5, "H's_rate_over_D's": 1.9}}, "notes": ["Its rates, and H's over D's (in r²SCAN), count the other saddle given too, while the barrier and the prefactor beside them are those of r²SCAN's highest alone. A height over it is from single points at both saddles, as the search left them, with spin tested only at a narrow gap. Relaxed HSE06 takes HSE06's."]}]}, {"charge": "−1", "start": {"hydrogen_is": "H on metal", "hydrogen": [{"nearest_O_Å": 2.452, "its_metals": "Ga at 1.60 Å (3 O), Zn at 1.84 Å (4 O)", "Bader_charge_e": -0.45}]}, "search": "40 relaxations at neighbouring places, 19 NEBs and 23 saddles", "ionising": "It can give electrons to the conduction band, as it becomes a hydroxyl. In r²SCAN the lowest such way found has its top 1.11 eV over the start. That is only an upper bound, and has no rate, since the band lies well over its true edge at this k-point.", "hops": [{"hop": "H moves among the metals", "saddles_on_the_way": 2, "H_moves_Å": [3.18], "film's_change": {"furthest_move": "Ga by 1.32 Å", "move_over_0.5_Å": "1 Ga, 7 O, 2 In and 1 Zn", "bonds_broken": "6 In–O and 2 Zn–O", "bonds_made": "4 In–O and 2 Ga–O"}, "saddle": {"its_unstable_mode_moves_most": "H", "hydrogen": [{"nearest_O_Å": 2.407, "its_metals": "In at 1.83 Å (4 O), Zn at 1.90 Å (4 O)", "Bader_charge_e": -0.44}], "atoms_within_3.5_Å_of_the_moving_H_xyz": "H 0.00 0.00 0.00; In -1.56 -0.82 0.50; Zn 1.44 1.16 -0.45; O 1.91 -0.55 -1.36; O 2.11 0.34 1.28; O -0.94 -2.19 -0.93; O -1.31 0.38 2.18; O 0.36 2.60 0.01; O -2.36 0.86 -0.79; In 0.37 -1.50 -2.37; Zn 0.62 0.32 2.75; Ga 2.99 -1.04 0.30; In -1.68 2.70 -0.09", "imaginary_wavenumber_cm⁻¹": 58}, "end": {"hydrogen_is": "H on metal", "hydrogen": [{"nearest_O_Å": 2.29, "its_metals": "Zn at 1.63 Å (3 O), In at 1.94 Å (4 O)", "Bader_charge_e": -0.47}]}, "end_over_the_start_eV": {"r²SCAN": 0.39, "HSE06": 0.22, "DD-PBE0": 0.21, "HISS": 0.04, "HSE06, relaxed": 0.24}, "barrier_eV": {"r²SCAN": 0.71, "HSE06": 0.68, "DD-PBE0": 0.68, "HISS": 0.71, "HSE06, relaxed": 0.65}, "barrier's_range_across_methods": {"eV": 0.07, "percent_of_their_mean": 10}, "repeats": [{"method": "Exact exchange with RPA correlation in our DFT code, on r²SCAN's orbitals, with a screening cutoff of 200 eV and at the same k-point and structures. The program warns of so coarse a mesh, but in one InGaZnO₄ cell a 2×2×2 one moved a level and two barriers by under 0.01 eV (about 1% of a barrier).", "barrier_eV": 0.69}], "zero-point_change_eV": -0.01, "rates": {"100 °C": {"prefactor_THz": 7.6, "log10_of_the_rate_per_second": {"r²SCAN": 3.3, "HSE06": 3.8, "DD-PBE0": 3.7, "HISS": 3.2, "HSE06, relaxed": 4.1}, "range_in_decades": 0.9, "H's_rate_over_D's": 1.2}, "250 °C": {"prefactor_THz": 7.0, "log10_of_the_rate_per_second": {"r²SCAN": 6.0, "HSE06": 6.3, "DD-PBE0": 6.3, "HISS": 6.0, "HSE06, relaxed": 6.6}, "range_in_decades": 0.6, "H's_rate_over_D's": 1.1}, "400 °C": {"prefactor_THz": 6.7, "log10_of_the_rate_per_second": {"r²SCAN": 7.5, "HSE06": 7.8, "DD-PBE0": 7.7, "HISS": 7.5, "HSE06, relaxed": 8.0}, "range_in_decades": 0.5, "H's_rate_over_D's": 1.1}}}, {"hop": "H moves among the metals", "saddles_on_the_way": 1, "H_moves_Å": [3.25], "film's_change": {"furthest_move": "Ga by 1.05 Å", "move_over_0.5_Å": "1 Ga and 2 O", "bonds_broken": "1 Zn–O", "bonds_made": "1 Ga–O"}, "saddle": {"its_unstable_mode_moves_most": "H", "hydrogen": [{"nearest_O_Å": 2.318, "its_metals": "Ga at 1.60 Å (4 O)", "Bader_charge_e": -0.39}], "atoms_within_3.5_Å_of_the_moving_H_xyz": "H 0.00 0.00 0.00; Ga 0.41 0.47 -1.47; O 0.36 -1.46 -1.76; O -0.03 2.27 -0.56; O 1.53 -1.06 1.59; O -1.34 0.49 2.00; Zn -1.94 -1.11 1.12; In 0.88 -2.36 0.03; Zn -1.33 2.13 0.98; O -0.90 -2.74 0.93; In 0.41 0.02 3.11; In 2.90 0.36 1.15; O 1.48 1.72 2.28; O 2.67 1.95 -0.22; O -0.27 1.29 -3.07; O 2.13 0.31 -2.69", "imaginary_wavenumber_cm⁻¹": 271}, "end": {"hydrogen_is": "H on metal", "hydrogen": [{"nearest_O_Å": 2.342, "its_metals": "Ga at 1.63 Å (4 O), In at 1.88 Å (5 O)", "Bader_charge_e": -0.48}]}, "end_over_the_start_eV": {"r²SCAN": 0.45, "HSE06": 0.43, "DD-PBE0": 0.43, "HISS": 0.46, "HSE06, relaxed": 0.42}, "barrier_eV": {"r²SCAN": 1.02, "HSE06": 1.02, "DD-PBE0": 1.03, "HISS": 1.15, "HSE06, relaxed": 1.02}, "barrier's_range_across_methods": {"eV": 0.13, "percent_of_their_mean": 12}, "zero-point_change_eV": -0.02, "rates": {"100 °C": {"prefactor_THz": 5.0, "log10_of_the_rate_per_second": {"r²SCAN": -1.1, "HSE06": -1.1, "DD-PBE0": -1.2, "HISS": -2.8, "HSE06, relaxed": -1.1}, "range_in_decades": 1.7, "H's_rate_over_D's": 1.4}, "250 °C": {"prefactor_THz": 4.4, "log10_of_the_rate_per_second": {"r²SCAN": 2.8, "HSE06": 2.8, "DD-PBE0": 2.7, "HISS": 1.6, "HSE06, relaxed": 2.8}, "range_in_decades": 1.2, "H's_rate_over_D's": 1.3}, "400 °C": {"prefactor_THz": 4.1, "log10_of_the_rate_per_second": {"r²SCAN": 5.0, "HSE06": 4.9, "DD-PBE0": 4.9, "HISS": 4.0, "HSE06, relaxed": 5.0}, "range_in_decades": 0.9, "H's_rate_over_D's": 1.3}}}]}], "note_on_the_runs": "A run of rough relaxations has up to four, with the time of all and the steps of the longest.", "run_times": ["rough r²SCAN relaxations of a search, in our DFT code, 7 runs (175 atoms): 226 to 1,045 s each on 4 vCPUs (AMD EPYC, Intel Xeon).", "rough r²SCAN bands, with their saddles and descents, in our DFT code, 47 runs (175 atoms): 116 to 2,352 s each on 8 vCPUs (AMD EPYC, Intel Xeon).", "r²SCAN saddle search and single point, in our DFT code, 6 runs (175 atoms): 296 to 895 s each on 8 vCPUs (AMD EPYC, Intel Xeon).", "single points in HSE06, DD-PBE0, HISS, with the search for lower states, in our DFT code, 6 runs (175 atoms): 41 to 46 s each on one H100.", "HSE06 saddle search and single point, in our DFT code, 3 runs (175 atoms): 35 to 60 s each on one H100.", "r²SCAN relaxation and single point, in our DFT code, 5 runs (175 atoms): 277 to 377 s each on 8 vCPUs (AMD EPYC, Intel Xeon).", "HSE06 relaxation and single point, in our DFT code, 3 runs (175 atoms): 25 to 27 s each on one H100.", "the whole cell's rough r²SCAN force constants, by finite differences, in our DFT code, 5 runs (175 atoms): 197 to 231 s each on one H100.", "single point with r²SCAN, then the RPA, in our DFT code, 2 runs (175 atoms): 319 to 321 s each on one H100.", "rough r²SCAN relaxations of a search, in our DFT code, 10 runs (175 atoms): 267 to 603 s each on 8 vCPUs (AMD EPYC, Intel Xeon).", "single points in HSE06, DD-PBE0, HISS, with the search for lower states, in our DFT code, 4 runs (175 atoms): 40 to 104 s each on one H200.", "HSE06 saddle search and single point, in our DFT code, 2 runs (175 atoms): 32 to 46 s each on one H200.", "HSE06 relaxation and single point, in our DFT code, 2 runs (175 atoms): 25 to 26 s each on one H200.", "the whole cell's rough r²SCAN force constants, by finite differences, in our DFT code, 3 runs (175 atoms): 216 to 246 s each on one H200.", "single point with r²SCAN, then the RPA, in our DFT code, 2 runs (175 atoms): 99 to 102 s each on one H200.", "single points in r²SCAN, HSE06, DD-PBE0, HISS, with the search for lower states, in our DFT code, 2 runs (175 atoms): 42 to 63 s each on one H100."]}